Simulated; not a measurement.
{"formula": "LuNi", "space_group": "Pnma", "property": "plasma frequency and Fermi velocity", "method": {"name": "r²SCAN", "program": "The DFT code and BoltzTraP2 26.3.1", "known_error": "In our tests on 28 metals, its plasma frequencies missed the measured ones by 13% in the median and were mostly too high, most of all in the magnets Fe and FeSn, at 1.7 and 2.6 times the measured."}, "notes": ["BoltzTraP2 interpolated the bands from 616 irreducible k-points. The sums over the Fermi surface are at 300 K, without spin–orbit coupling. The plasma frequency is Drude's, unscreened. All electrons are taken to have one mean free path λ, which isn't calculated. Correlations that make electrons heavier are left out."], "structure": {"cell": {"a": 6.919, "b": 4.011, "c": 5.31}, "sites": [["Lu", "4c", 0.1795, 0.25, 0.1317], ["Ni", "4c", 0.0361, 0.25, 0.6252]], "relaxed_in": "r²SCAN", "starting_structure": "a calculated one from the Materials Project"}, "values": {"plasma_frequency_eV": 4.08, "rms_fermi_velocity_1e5_m_per_s": 4.55, "resistivity_times_mean_free_path_1e-16_ohm_m2": 14.0, "lowest_plasma_frequency_eV": 3.05, "highest_plasma_frequency_eV": 4.64, "resistivity_times_mean_free_path_along_best_axis_1e-16_ohm_m2": 10.5, "resistivity_times_mean_free_path_along_worst_axis_1e-16_ohm_m2": 24.4}, "ground_state": {"method": "r²SCAN", "program": "dft", "energy_above_hull_meV_per_atom": 0, "magnetic_order": "none"}, "notes_on_the_results": {"notes": ["The plasma frequency is 4.64 eV along b, 4.36 along a and 3.05 along c, with a root mean square of 4.08. On their own k-mesh, these sums have 0.57 states per eV and atom at the Fermi level.", "The resistivity times λ is 10.5 × 10⁻¹⁶ Ω m² along b, 12.7 along a and 24.4 along c, with a harmonic mean of 14.0."]}, "run_times": {"this_property": ["r²SCAN single point with band energies (8 atoms, 280 k-points, bands at 96 k-points): 28 s on 4 vCPUs (AMD EPYC).", "r²SCAN single point with band energies, 4 runs (8 atoms, 280 k-points): from 12 s (bands at 236 k-points) to 20 s (bands at 320 k-points) on 16 vCPUs (AMD EPYC), summing to 69 s.", "BoltzTraP2, band interpolation and Boltzmann transport, 3 runs (8 atoms): from 3 s (4 bands, 96 irreducible k-points) to 5 s (5 bands, 616 irreducible k-points) on 4 vCPUs (AMD EPYC), summing to 12 s.", "Together these used 21 vCPU-minutes."]}}